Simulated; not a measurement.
{"formula": "Mg6SeS5", "space_group": "C2/m", "property": "point defect", "of": {"defect": "interstitial S"}, "method": {"name": "r²SCAN supercell at one k-point, searched from several starting structures in PBEsol, corrected for its size, and set against HSE06's band edges", "program": "VASP 6.6.1, with our DFT code for the band edges and the permittivity, and pydefect 0.10.1 for the correction", "known_error": "This sort of defect wasn't checked systematically, but donors' levels deeper than 0.1 eV were 0.4 eV from measured ones on average, and anion vacancies' 0.6 eV; formation energies were 0.5 eV off for Schottky and Frenkel pairs, nearly all in halides, and a like calculation of neutral oxygen vacancies was 0.8 eV off."}, "notes": ["Charges from 0 to −2 were calculated, in a supercell of 48 atoms whose images lie 9.8 Å apart. There, at one mean-value k-point, away from Γ, VASP relaxed nine defect structures with PBEsol, and then, with r²SCAN, the best at each charge that the defect held. A relaxation stops, often at its first step in the second functional, once it is predicted to gain under 4 meV more in the first or 8 meV in the second, and that gain is counted. One that runs out of steps may have up to 50 meV left. The size correction (after Kumagai and Oba) uses a static permittivity of 15.3.", "Aligned by the mean electrostatic potential, HSE06's valence-band top lies 0.41 eV below r²SCAN's, and its conduction-band bottom 0.07 eV below r²SCAN's, whose gap is 3.20 eV with the supercell's settings. Unless it is said below, a deep level stays put while those edges move, so its depth changes by that edge's shift.", "Only its likeliest places were calculated, so a lower one may have been missed. Only the nearest neighbours are listed, so longer bonds may be left out. HSE06 often makes so wide a gap too narrow, by a few tenths of an eV or, in the widest, by over 2 eV, so levels may lie further from one edge or both than is given, and one just inside the true gap may be missed. The edges' error also passes into the formation energies of charged states, and of those with a shallow or localised carrier.", "The remaining notes are on the crystal's structure and ground state.", "The gap in r²SCAN is typically 20 to 30% too narrow, by our tests."], "caution": "Some of these results are doubtful; see the notes after them.", "values": {"host_band_gap_eV": 3.54, "stable_charges": [0], "further_charges_may_be_stable": true, "transition_levels": [], "formation_energy_with_fermi_level_at_valence_band_top_eV": {"0": 2.55, "-2": 9.71}, "formation_energy_with_fermi_level_in_mid_gap_eV": 2.55, "growth_for_these_energies": {"favours_the_defect": "most", "chemical_potentials_from_elements_at_0_K_eV": {"S": -0.44}, "in_equilibrium_with": ["the phases into which the crystal would decompose, in its place", "solid MgS from the Materials Project", "solid MgSe₂ from the Materials Project"]}, "opposite_growth": {"chemical_potentials_from_elements_at_0_K_eV": {"S": -3.35}, "in_equilibrium_with": ["the phases into which the crystal would decompose, in its place", "elemental Mg", "solid MgSe from the Materials Project"], "adds_to_formation_energy_eV": 2.91}}, "structure": {"cell": {"a": 6.43, "b": 11.138, "c": 6.428, "beta": 109.47}, "sites": [["Mg", "4i", 0.2568, 0, 0.7463], ["Mg", "8j", 0.245, 0.3293, 0.7475], ["Se", "2a", 0, 0, 0], ["S", "2d", 0, 0.5, 0.5], ["S", "4g", 0, 0.3336, 0], ["S", "4h", 0, 0.1667, 0.5]], "relaxed_in": "r²SCAN", "starting_structure": "a calculated one from the Alexandria database"}, "ground_state": {"method": "r²SCAN", "program": "our DFT code", "energy_above_hull_meV_per_atom": 9, "magnetic_order": "none"}, "notes_on_the_results": {"notes": ["The defect is neutral at every Fermi level, with no level in the gap. No negative state was found to be stable in the gap (though the crossing (0/−2) lies only 0.05 eV inside the conduction band).", "At a charge of 0, it has 1 S at 1.98 Å and 3 Mg at 2.41 Å, and one S atom has moved 1.0 Å away from it.", "At a charge of −2 it or the atoms near it can rearrange, but the best such structure that was found misses being stable by 0.09 eV where it comes nearest: it has 4 Mg at 2.31 to 2.37 Å and 1 S at 2.82 Å, and 3 S atoms have moved 0.6 to 0.7 Å away from it.", "These energies put the crystal 9 meV per atom above its competing phases of other formulas, which is within the functional's error, so it is taken as level with them, which narrows the chemical potentials' range or fixes them. From its element at 0 K, whatever else that would form, it costs 0.44 eV less.", "No run was made at a positive charge, since the search stops where PBEsol shows no level of the defect's own for more holes, so such a state isn't ruled out.", "With the Fermi level at the valence-band top, the formation energy is 6.18 eV at a charge of −1. By these runs that charge is never stable, and in a larger cell the defect may not keep it."]}, "run_times": {"this_property": ["Our DFT code, r²SCAN single point (12 atoms, 36 k-points): 8 s on 4 vCPUs (AMD EPYC).", "Our DFT code, HSE06 single point with band energies (12 atoms, 3×3×3 k-mesh, bands at 3 k-points): 40 s on 16 vCPUs (AMD EPYC).", "Our DFT code, r²SCAN single point with band energies (12 atoms, 100 k-points, bands at 4 k-points): 9 s on 4 vCPUs (AMD EPYC).", "Our DFT code, r²SCAN DFPT Γ-point phonons, permittivity and Born charges with their ground state (12 atoms, 36 k-points, further k-points of its own for the field's response): 37 s on 16 vCPUs (AMD EPYC).", "pydefect, finite-size charge corrections, 15 runs: 1 to 3 s each on 4 vCPUs (AMD EPYC), summing to 27 s.", "Its runs, timed or not, include those on the perfect crystal, and any on an element, but not those behind its hull of competing phases."]}}